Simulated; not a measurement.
{"formula": "SrAgSnTe3", "space_group": "P2_1/m", "property": "electric field gradients and quadrupole couplings", "method": {"name": "r²SCAN+rVV10", "program": "dft", "known_error": "In our tests on 74 crystals, 83 quadrupole couplings of various elements lay typically 10% from the measured ones, and within 25% four times in five, though small ones can be far off."}, "notes": ["The gradients are for atoms at rest. Vzz is the tensor's principal value of largest size. A coupling is the size of eQVzz/h, for the isotope's tabulated quadrupole moment Q (Stone, IAEA, INDC(NDS)-0833, 2021). A site's number counts its element's sites in the structure's order.", "Spin–orbit coupling is left out, which can move the gradients at and beside Sn and Te. In our tests it moved some heavy elements' by next to nothing, and Bi's in Bi₂Se₃ by over half."], "caution": "Some of these results are doubtful; see the notes after them.", "structure": {"cell": {"a": 8.966, "b": 4.455, "c": 9.561, "beta": 103.2}, "sites": [["Ag", "2e", 0.07, 0.25, 0.0778], ["Sr", "2e", 0.1774, 0.25, 0.7498], ["Sn", "2e", 0.6617, 0.25, 0.6435], ["Te", "2e", 0.1091, 0.25, 0.3816], ["Te", "2e", 0.5681, 0.25, 0.321], ["Te", "2e", 0.7422, 0.25, 0.9707]], "relaxed_in": "r²SCAN+rVV10", "starting_structure": "a calculated one from the Alexandria database"}, "values": {"sites": {"Ag": {"Vzz_1e21_V_per_m2": 2.21, "asymmetry": 0.54}, "Sr": {"Vzz_1e21_V_per_m2": 1.81, "asymmetry": 0.08, "Vzz_axis": "at 49° to its shortest bond (to Te)", "isotope": "87Sr", "quadrupole_coupling_size_MHz": 13.3, "highest_NQR_line_MHz": 2.22}, "Sn": {"Vzz_1e21_V_per_m2": -5.98, "asymmetry": 0.19}, "Te1": {"Vzz_1e21_V_per_m2": -11.5, "asymmetry": 0.55}, "Te2": {"Vzz_1e21_V_per_m2": 18.9, "asymmetry": 0.48}, "Te3": {"Vzz_1e21_V_per_m2": -16.4, "asymmetry": 0.73}}}, "ground_state": {"method": "r²SCAN+rVV10", "program": "dft", "energy_above_hull_meV_per_atom": 85, "magnetic_order": "none"}, "notes_on_the_results": {"notes": ["At Ag, Sn, Te1, Te2 and Te3, a coarser mesh of k-points may change the gradient by up to a quarter, or by 0.04 × 10²¹ V/m² where it is small."]}, "run_times": {"this_property": ["r²SCAN+rVV10 single point with electric field gradients, 2 runs (12 atoms): 33 s (490 k-points) and 37 s (252 k-points) on 16 vCPUs."]}}